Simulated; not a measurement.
{"formula": "Li2CdHfF8", "space_group": "I-4", "property": "effective masses", "method": {"name": "r²SCAN without spin–orbit coupling or phonons, as the bare bands' conductivity masses, averaged over each edge's carriers at 300 K", "program": "The DFT code and BoltzTraP2 26.3.1", "known_error": "We have no test on bands as narrow as its holes', whose masses depend strongly on the functional, and whose real carriers often hop as small polarons, while in our tests the electrons' masses of 12 semiconductors were 8% off HSE06's."}, "notes": ["A carrier's mass is the harmonic mean over directions.", "The distance to the next band is the least at one k-point, among the states within 0.1 eV of the edge.", "Coordinates of k are in the reciprocal axes of the conventional cell.", "The remaining notes are on the crystal's structure and ground state.", "The gap of a halide in r²SCAN is typically 25 to 35% too narrow, by our tests."], "values": {"electron_mass_mₑ": 0.76, "electron_masses_by_direction_mₑ": {"in the ab plane": 0.74, "along c": 0.8}, "electron_density_of_states_mass_mₑ": 0.74, "effective_density_of_conduction_states_at_300_K_per_cm3": 1.6e+19, "conduction_bottom_at": "Γ", "distance_to_the_next_conduction_band_eV": 1.01, "hole_mass_mₑ": 17, "hole_masses_by_direction_mₑ": {"in the ab plane": 25, "along c": 10}, "hole_density_of_states_mass_mₑ": 37, "effective_density_of_valence_states_at_300_K_per_cm3": 5.7e+21, "valence_top_at": "near k = (0.43, 0.3, 0.46)", "distance_to_the_next_valence_band_eV": 0.0}, "structure": {"cell": {"a": 5.076, "c": 10.473}, "sites": [["Li", "2a", 0, 0, 0], ["Li", "2c", 0, 0.5, 0.25], ["Cd", "2b", 0, 0, 0.5], ["Hf", "2d", 0, 0.5, 0.75], ["F", "8g", 0.1503, 0.2881, 0.9117], ["F", "8g", 0.1859, 0.784, 0.3205]], "relaxed_in": "r²SCAN", "starting_structure": "a calculated one, made by putting other elements into a structure from the Materials Project or the Crystallography Open Database and relaxing it with the learned potential PET-OMat"}, "ground_state": {"method": "r²SCAN", "program": "dft", "energy_above_hull_meV_per_atom": 0, "magnetic_order": "none"}, "run_times": {"this_property": ["r²SCAN single point with band energies, 2 runs (12 atoms, 75 k-points): 8 s (bands at 1 k-point) and 22 s (bands at 67 k-points) on 4 vCPUs (Intel Xeon).", "r²SCAN single point with band energies, 4 runs (12 atoms, 75 k-points): from 10 s (bands at 297 k-points) to 19 s (bands at 320 k-points) on 16 vCPUs, summing to 59 s.", "BoltzTraP2, band interpolation and Boltzmann transport (12 atoms, 7 bands, 473 irreducible k-points): 7 s on 4 vCPUs (AMD EPYC).", "Together these used 18 vCPU-minutes."]}}